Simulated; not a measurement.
{"formula": "In5GaF8", "space_group": "I-4", "property": "band gap under pressure", "method": {"name": "r²SCAN, from cells of slightly less and more volume with the shape and atoms relaxed, at 0 K", "program": "dft", "known_error": "In our tests of r²SCAN on nine mostly stiff crystals without moments, the gap's dE/d ln V was on average 1.0 eV from the measured one and its dE/dP 7 meV per GPa, though a soft crystal's error per GPa can be many times that."}, "notes": ["The remaining notes are on the crystal's structure and ground state.", "The gap of a halide in r²SCAN is typically 25 to 35% too narrow, by our tests."], "caution": "Some of these results are doubtful; see the notes after them.", "structure": {"cell": {"a": 7.323, "c": 10.393}, "sites": [["In", "2a", 0, 0, 0], ["In", "8g", 0.0167, 0.2429, 0.6229], ["Ga", "2c", 0, 0.5, 0.25], ["F", "8g", 0.0144, 0.3103, 0.8444], ["F", "8g", 0.0713, 0.313, 0.1532]], "relaxed_in": "r²SCAN", "starting_structure": "a calculated one from the Alexandria database"}, "values": {"gap_slope_with_pressure_meV_per_GPa": -162, "gap_slope_with_log_volume_eV": 2.44, "least_direct_gap_slope_with_log_volume_eV": 1.67, "hydrostatic_bulk_modulus_GPa": 15.1}, "ground_state": {"method": "r²SCAN", "program": "dft", "energy_above_hull_meV_per_atom": 87, "band_gap_eV": 2.62, "magnetic_order": "none"}, "notes_on_the_results": {"notes": ["With 2% less and more volume (steps of 0.02 in ln V), and the shape and atoms relaxed, the pressure changes by +0.33 and −0.28 GPa, which is a bulk modulus of 15.1 GPa. Each 1% of volume changes a by 0.28% and c by 0.44%.", "The r²SCAN gap changes by −50 meV when squeezed and by +48 meV when stretched, so dE/d ln V is 2.44 eV and dE/dP is −162.0 meV per GPa.", "The least direct gap changes by −33 meV when squeezed and by +33 meV when stretched, so its dE/d ln V is 1.67 eV and its dE/dP is −111.0 meV per GPa.", "A small strain leads to a lower energy, so the structure may be unstable, and these results are for it with its symmetry kept."]}, "run_times": {"this_property": ["r²SCAN relaxation in a fixed cell, 5 runs (14 atoms, 5×5×5 k-mesh): from 7 s (2 steps) to 16 s (5 steps) on 16 vCPUs (AMD EPYC), summing to 55 s.", "r²SCAN single point with band energies, 3 runs (14 atoms, bands at 17 k-points): from 10 s to 11 s (both of those: 4×4×4 k-mesh) on 4 vCPUs (AMD EPYC), summing to 31 s.", "Together these used 17 vCPU-minutes."]}}